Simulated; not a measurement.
{"formula": "WCl6", "space_group": "R-3", "property": "relaxed structure and ground state", "method": {"name": "revPBE+D3", "program": "dft", "in_general": "The crystal is relaxed with density functional theory in a plane-wave PAW code, using revPBE+D3, with spin. That is revPBE, a GGA functional, with the D3(BJ) correction for dispersion forces. DFT starts from a learned potential's guess (PET-MAD or PET-OMat) where that lies near the starting structure, and from the starting structure too where the guess goes far. A few collinear magnetic orders are tried wherever a moment survives, and the relaxation keeps the starting symmetry unless such an order lowers it. All this is at 0 K, for perfectly ordered crystals, without zero-point energy, spin–orbit coupling or a Hubbard U."}, "values": {"volume_Å3_per_atom": 25.25, "density_g_per_cm3": 3.72, "formation_energy_eV_per_atom": -0.995, "band_gap_eV": 1.67, "least_direct_gap_eV": 1.71, "magnetic_order": "none"}, "structure": {"cell": {"a": 6.057, "c": 16.693}, "sites": [["W", "3a", 0, 0, 0], ["Cl", "18f", 0.0028, 0.3118, 0.0796]], "relaxed_in": "revPBE+D3", "starting_structure": "a measured one from the Crystallography Open Database", "before_relaxation": {"space_group": "R-3", "cell": {"a": 6.088, "c": 16.68}, "sites": [["W", "3a", 0, 0, 0], ["Cl", "18f", 0, 0.295, 0.08]]}}, "measured": ["Measured at an unlisted temperature: a = 6.088 Å and c = 16.680 Å (Recueil des Travaux Chimiques des Pays-Bas et de la Belgique 62, 197, 1943; COD 1537510). Cells that old were often given in kX units, and so may be 0.2% too short. The relaxed volume is 0.9% smaller. In the measured cell, the relaxed fractional coordinates put every atom within 0.10 Å of its measured place. One W atom's 6 nearest Cl in the measured crystal lie at a mean of 2.24 Å, and in the relaxed one the same atoms lie at a mean of 2.30 Å. Either the calculation or the measurement may be at fault, since published coordinates are often much less sure than the cell."], "notes_on_the_results": {"notes": ["Relaxed WCl₆: space group R-3, 7 atoms in the primitive cell, 25.25 Å³ per atom, 3.72 g/cm³", "Neighbours: W has 6 Cl at 2.30 Å [WCl₆ octahedron]. Cl has 1 W at 2.30 Å.", "The strongest bonds, judged by their lengths, form separate WCl₆ groups, and the shortest contact between those is Cl–Cl at 3.48 Å.", "Formation energy: −0.995 eV per atom, from bcc W (space group Im-3m) and Cl₂ molecules.", "Magnetism: no moments survive from a start with parallel spins.", "Band gap (revPBE+D3): 1.67 eV, indirect, from a point near k = (0.14, 0, 0) to Γ. At their nearest, the two edges' k-points lie 0.17 Å⁻¹ apart. The least direct gap is 1.71 eV, at Γ. Here k is in the reciprocal axes of the conventional cell."]}, "run_times": {"this_calculation": ["revPBE+D3 single point (7 atoms, 4×4×4 k-mesh, spin-polarised): 4 s on 4 vCPUs (AMD EPYC).", "revPBE+D3 relaxation, 2 runs (7 atoms): 6 s (4×4×4 k-mesh, 7 steps) and 10 s (6×6×6 k-mesh, 5 steps) on 4 vCPUs (AMD EPYC).", "revPBE+D3 single point with band energies, 3 runs (7 atoms, 4×4×4 k-mesh): from 4 s (bands at 15 k-points) to 6 s (bands at 81 k-points) on 4 vCPUs (AMD EPYC), summing to 15 s.", "s-dftd3, D3 dispersion energies at several volumes (7 atoms): 1 s on 4 vCPUs (AMD EPYC).", "Together these used 2.4 vCPU-minutes."]}}